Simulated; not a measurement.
{"formula": "Na2Te", "space_group": "Fm-3m", "property": "relaxed structure and ground state", "method": {"name": "revPBE", "program": "dft", "in_general": "The crystal is relaxed with density functional theory in a plane-wave PAW code, using revPBE, a GGA functional, with spin. DFT starts from a learned potential's guess (PET-MAD or PET-OMat) where that lies near the starting structure, and from the starting structure too where the guess goes far. A few collinear magnetic orders are tried wherever a moment survives, and the relaxation keeps the starting symmetry unless such an order lowers it. All this is at 0 K, for perfectly ordered crystals, without zero-point energy, spin–orbit coupling, a Hubbard U or long-range dispersion forces.", "caveats": ["Spin–orbit coupling, which is left out, may narrow this gap. In our tests on 257 tellurides, pooled over methods from PBE and r²SCAN to hybrids and G₀W₀, it took 0.2 eV off the gap in the median, and up to 0.6."]}, "values": {"volume_Å3_per_atom": 34.35, "density_g_per_cm3": 2.8, "formation_energy_eV_per_atom": -0.953, "band_gap_eV": 2.09, "least_direct_gap_eV": 2.09, "magnetic_order": "none"}, "structure": {"cell": {"a": 7.443}, "sites": [["Na", "8c", 0.25, 0.25, 0.25], ["Te", "4a", 0, 0, 0]], "relaxed_in": "revPBE", "starting_structure": "a measured one from the Crystallography Open Database", "before_relaxation": {"space_group": "Fm-3m", "cell": {"a": 7.331}, "sites": [["Na", "8c", 0.25, 0.25, 0.25], ["Te", "4a", 0, 0, 0]]}}, "measured": ["Measured at an unlisted temperature: a = 7.331 Å (Klemm et al., Zeitschrift für anorganische und allgemeine Chemie 241, 281, 1939; COD 1538741). Cells that old were often given in kX units, and so may be 0.2% too short. The relaxed volume is 4.7% larger."], "notes_on_the_results": {"notes": ["Relaxed Na₂Te: space group Fm-3m, 3 atoms in the primitive cell, 34.35 Å³ per atom, 2.80 g/cm³", "Neighbours: Na has 4 Te at 3.22 Å [NaTe₄ tetrahedron]. Te has 8 Na at 3.22 Å [TeNa₈ cube]. The shortest Na–Na distance is 3.72 Å.", "Formation energy: −0.953 eV per atom, from bcc Na (space group Im-3m) and trigonal Te (space group P3_121).", "Magnetism: no moments survive from a start with parallel spins.", "Band gap (revPBE): 2.09 eV, direct, at Γ. Spin–orbit coupling, which is left out, may narrow this gap. In our tests on 257 tellurides, pooled over methods from PBE and r²SCAN to hybrids and G₀W₀, it took 0.2 eV off the gap in the median, and up to 0.6."]}, "run_times": {"this_calculation": ["The learned potential PET-MAD, first guess at the structure, which DFT may not use (3 atoms): 10 s on 4 vCPUs (AMD EPYC).", "revPBE single point, 2 runs (3 atoms): 1 s (5×5×5 k-mesh, spin-polarised) and 1 s (7×7×7 k-mesh) on 4 vCPUs (AMD EPYC).", "revPBE relaxation (3 atoms, 5×5×5 k-mesh, 5 steps): 7 s on 4 vCPUs (AMD EPYC).", "revPBE single point with band energies, 2 runs (3 atoms, 5×5×5 k-mesh): 1 s (bands at 2 k-points) and 2 s (bands at 29 k-points) on 4 vCPUs (AMD EPYC).", "Together these used 88 vCPU-seconds."]}}